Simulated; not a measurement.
{"material": "amorphous Si₈₉La₁₁ oxynitride with 21% N", "nominal_atomic_percent": {"La": 3.99, "N": 13.39, "O": 50.38, "Si": 32.24}, "how_its_cells_were_made": "The learned potential PET-MAD-S 1.6 cooled 6 melts of about 102 atoms (starting temperature 3800 to 4400 K) at 85 to 96 K/ps, with its pressure corrected to DFT's, to 45% of their starting temperature, and then to 300 K in a few ps. VASP, in r²SCAN+rVV10 without spin, then relaxed each glass's atoms and volume at 0 K. Springs kept the hot anions from pairing. So fast a quench leaves more disorder than a real glass has, and the composition may really crystallise or unmix.", "cell": "Number 4 of 6. One cell's values scatter about the glass's.", "atoms_in_the_cell": {"La": 4, "N": 12, "O": 50, "Si": 31}, "structure": {"method": "A learned potential's quench, last relaxed in r²SCAN+rVV10 by our DFT code.", "cubic_cell_side_angstrom": 11.033, "positions_angstrom": {"La": [[10.19, 10.22, 8.8], [2.12, 9.13, 1.54], [7.18, 0.54, 2.48], [1.8, 1.46, 3.79]], "N": [[4.45, 3.95, 6.04], [4.68, 9.38, 1.17], [3.05, 9.09, 5.33], [1.22, 10.38, 7.1], [9.66, 7.99, 3.19], [10.94, 1.52, 1.84], [2.23, 2.07, 6.27], [7.25, 1.83, 0.32], [2.02, 7.44, 6.79], [7.52, 4.91, 0.7], [5.65, 10.88, 10.18], [0.05, 5.93, 4.62]], "O": [[8.75, 4.71, 5.15], [11.03, 1.42, 7.66], [0.65, 10.28, 2.91], [5.83, 6.75, 1.86], [5.04, 1.22, 1.56], [2.25, 1.08, 8.88], [8.41, 2.9, 2.34], [2.09, 4.2, 4.8], [4.51, 6.7, 5.95], [5.66, 10.25, 4.91], [3.07, 0.23, 0.25], [4.93, 1.25, 6.19], [0.41, 6.3, 8.55], [10.86, 3.77, 6.34], [5.27, 4.01, 1.71], [1.12, 7.23, 0.95], [5.45, 9.98, 7.58], [2.98, 6.58, 9.21], [10.08, 5.58, 1.57], [4.76, 8.4, 3.52], [8.3, 0.15, 9.43], [8.95, 7.28, 5.68], [4.98, 5.74, 10.74], [9.25, 10.13, 1.57], [3.47, 10.85, 3.38], [10.92, 3.68, 8.87], [7.39, 0.45, 6.59], [9.47, 8.08, 8.79], [1.5, 5.08, 2.47], [3.11, 2.72, 2.57], [5.49, 2.39, 3.81], [10.57, 3.26, 3.89], [0.19, 8.61, 5.33], [5.17, 5.56, 8.21], [1.0, 10.11, 10.36], [8.51, 7.59, 0.72], [6.73, 5.71, 6.19], [9.32, 0.79, 3.56], [2.31, 4.79, 7.39], [5.29, 8.02, 9.34], [2.64, 6.74, 4.12], [9.6, 5.7, 10.13], [0.86, 4.69, 0.01], [3.39, 9.72, 9.24], [6.55, 1.94, 8.62], [6.87, 2.89, 6.05], [8.96, 5.66, 7.67], [9.51, 3.29, 11.01], [7.11, 9.04, 2.35], [8.83, 2.62, 7.62]], "Si": [[8.3, 5.89, 6.18], [5.38, 2.65, 5.47], [10.4, 0.01, 2.37], [1.52, 9.03, 6.21], [3.17, 7.41, 5.52], [4.19, 9.74, 4.28], [9.84, 2.28, 2.83], [4.6, 6.52, 9.38], [2.71, 3.69, 6.25], [10.39, 2.89, 7.59], [7.43, 1.97, 7.26], [4.65, 10.94, 0.56], [5.87, 5.36, 1.0], [10.56, 4.24, 10.29], [0.68, 5.74, 1.26], [6.99, 0.96, 9.91], [9.86, 6.57, 8.65], [5.01, 9.62, 9.11], [4.65, 2.65, 2.37], [10.32, 4.45, 4.98], [1.93, 6.27, 7.99], [1.59, 0.96, 7.36], [1.59, 5.52, 4.01], [8.72, 8.58, 2.05], [2.35, 10.83, 9.85], [5.59, 8.35, 2.13], [5.22, 5.42, 6.61], [10.22, 7.51, 4.64], [5.86, 10.95, 6.37], [8.06, 3.21, 0.72], [8.83, 6.02, 0.63]]}}, "density": {"method": "The volume that VASP's r²SCAN+rVV10 gave after the learned potential's quench.", "known_error": "It was 4% from the measured density (root mean square) in 45 oxide glasses and dense films.", "g_per_cm3": 2.96}, "thermal_conductivity": {"method": "Calculated by the harmonic theory of Allen and Feldman, in r²SCAN+rVV10 without spin, by our plane-wave PAW DFT code. That relaxed the cell's atoms again at its volume, to 0.003 eV/Å, and found its force constants by perturbation theory, at 500 eV and Γ. They were interpolated to 4×4×4 wavevectors, with the long-ranged forces of the Born charges. A mode's diffusivity sums its couplings to the others by the heat flux, and we gave that sum's delta function a Gaussian's standard deviation of 1.5 meV, which is four spacings of the lower half of the modes. The modes have Bose–Einstein statistics, and the structure is frozen at every temperature. Anharmonicity, the long free paths of sound waves, any electrons' heat and a film's interfaces are left out.", "known_error": "It usually reads low, and it failed its check on films. For about 55 bulk oxide glasses at room temperature, it gave a median 0.8 of the measured value, and 0.65 to 1.1 for eight in ten. About a quarter of those were measured as diffusivities, which we multiplied by our own heat capacities. For 19 oxide and nitride films the median was 0.8 too, but that range was 0.5 to 1.6, and it predicted the changes between one laboratory's films no better than assuming none. In–Zn and In–Ga–Zn oxides read 0.45 to 0.75, and no oxide of Hf or Zr could be checked. Other temperatures are nearly unchecked, and the cold values can be much lower still, as Si₃N₄'s was at 100 K.", "at_300_k_w_per_m_k": 0.922, "along_x_y_and_z_at_300_k_w_per_m_k": [0.893, 0.981, 0.893], "by_temperature_w_per_m_k": {"100 K": 0.42, "150 K": 0.609, "200 K": 0.747, "250 K": 0.847, "300 K": 0.922, "400 K": 1.03, "500 K": 1.09, "600 K": 1.13}}, "dielectric_response": {"method": "Perturbation theory in r²SCAN+rVV10 by our DFT code, on a shifted 2×2×2 mesh, with the ions' part from the harmonic modes at Γ. One soft mode can dominate that part in a cell.", "known_error": "These weren't themselves checked against measurements. In 356 oxide cells both constants were a median 2% above those of a method in VASP, whose static constant erred by about 25% against measured oxides. That one was 1.6 to 1.8 times too high for five of nine films with much La or Zr, and only 0.4 to 0.6 of the four highest measured constants, those of Nb₂O₅, SrTa₂O₆, LaLuO₃ and a bismuth borate.", "electronic_dielectric_constant": 2.74, "static_dielectric_constant": 6.72, "mean_born_charges_e": {"La": 3.86, "N": -2.13, "O": -1.81, "Si": 3.25}}, "run_times": ["r²SCAN+rVV10 relaxation, perturbation theory with a field and Allen–Feldman sums in our DFT code (97 atoms): 387 s on 16 vCPUs (AMD EPYC)."]}